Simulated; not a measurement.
{"formula": "BaScPt2Zn", "space_group": "I-4m2", "property": "plasma frequency and Fermi velocity", "method": {"name": "r²SCAN", "program": "The DFT code and BoltzTraP2 26.3.1", "known_error": "In our tests on 28 metals, its plasma frequencies missed the measured ones by 13% in the median and were mostly too high, most of all in the magnets Fe and FeSn, at 1.7 and 2.6 times the measured."}, "notes": ["BoltzTraP2 interpolated the bands from 180 irreducible k-points. The sums over the Fermi surface are at 300 K, without spin–orbit coupling. The plasma frequency is Drude's, unscreened. All electrons are taken to have one mean free path λ, which isn't calculated. Correlations that make electrons heavier are left out."], "values": {"plasma_frequency_eV": 3.39, "rms_fermi_velocity_1e5_m_per_s": 4.25, "resistivity_times_mean_free_path_1e-16_ohm_m2": 19.5, "lowest_plasma_frequency_eV": 3.16, "highest_plasma_frequency_eV": 3.8, "resistivity_times_mean_free_path_along_best_axis_1e-16_ohm_m2": 16.2, "resistivity_times_mean_free_path_along_worst_axis_1e-16_ohm_m2": 21.8}, "structure": {"cell": {"a": 4.304, "c": 12.024}, "sites": [["Ba", "2a", 0, 0, 0], ["Sc", "2c", 0, 0.5, 0.25], ["Pt", "4e", 0, 0, 0.3828], ["Zn", "2d", 0, 0.5, 0.75]], "relaxed_in": "r²SCAN", "starting_structure": "a calculated one from the Alexandria database"}, "ground_state": {"method": "r²SCAN", "program": "dft", "energy_above_hull_meV_per_atom": 60, "magnetic_order": "none"}, "notes_on_the_results": {"notes": ["The plasma frequency is 3.16 eV in the ab plane and 3.80 along c, with a root mean square of 3.39. On their own k-mesh, these sums have 0.54 states per eV and atom at the Fermi level.", "The resistivity times λ is 21.8 × 10⁻¹⁶ Ω m² in the ab plane and 16.2 along c, with a harmonic mean of 19.5."]}, "run_times": {"this_property": ["r²SCAN single point with band energies, 3 runs (5 atoms, 400 k-points): from 21 s (bands at 87 k-points) to 30 s (bands at 320 k-points) on 4 vCPUs (AMD EPYC), summing to 79 s.", "BoltzTraP2, band interpolation and Boltzmann transport, 2 runs (5 atoms, 4 bands): 6 s (87 irreducible k-points) and 6 s (180 irreducible k-points) on 4 vCPUs (AMD EPYC).", "Together these used 6.1 vCPU-minutes."]}}